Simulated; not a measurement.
{"formula": "Bi12SiO20", "space_group": "I23", "property": "relaxed structure and ground state", "method": {"name": "r²SCANh", "program": "dft", "in_general": "The crystal is relaxed with density functional theory in a plane-wave PAW code, using r²SCANh, a hybrid of r²SCAN with a tenth of exact exchange, with spin. DFT starts from a learned potential's guess (PET-MAD or PET-OMat) where that lies near the starting structure, and from the starting structure too where the guess goes far. A few collinear magnetic orders are tried wherever a moment survives, and the relaxation keeps the starting symmetry unless such an order lowers it. All this is at 0 K, for perfectly ordered crystals, without zero-point energy, spin–orbit coupling, a Hubbard U or long-range dispersion forces. Here r²SCAN relaxes each crystal first and searches its magnetic orders. r²SCANh then relaxes it again on a coarser k-mesh, and its energy is corrected to the usual mesh by the change that r²SCAN shows between the two. That leaves an error of about 2 meV per atom in an insulator, and up to 20 in a metal. Where both functionals give a crystal no moments and a gap of over 0.15 eV, and r²SCAN shows that the coarser mesh displaces its structure, that is corrected in the same way.", "caveats": ["Spin–orbit coupling, which is left out, may narrow this gap. In our tests on 266 insulators with bismuth, pooled over methods from PBE and r²SCAN to hybrids and G₀W₀, it took 0.45 eV off the gap in the median, and up to 1.7."]}, "values": {"volume_Å3_per_atom": 15.73, "density_g_per_cm3": 9.13, "formation_energy_eV_per_atom": -1.433, "band_gap_eV": 3.62, "least_direct_gap_eV": 3.94, "magnetic_order": "none"}, "structure": {"cell": {"a": 10.127}, "sites": [["Bi", "24f", 0.0167, 0.1758, 0.3177], ["Si", "2a", 0, 0, 0], ["O", "8c", 0.1965, 0.1965, 0.1965], ["O", "8c", 0.4061, 0.4061, 0.4061], ["O", "24f", 0.0142, 0.3661, 0.7491]], "relaxed_in": "r²SCANh", "starting_structure": "a measured one from the Crystallography Open Database", "before_relaxation": {"space_group": "I23", "cell": {"a": 10.104}, "sites": [["Bi", "24f", 0.0159, 0.1757, 0.3173], ["Si", "2a", 0, 0, 0], ["O", "8c", 0.1965, 0.1965, 0.1965], ["O", "8c", 0.406, 0.406, 0.406], ["O", "24f", 0.0147, 0.3655, 0.7528]]}}, "measured": ["Measured at an unlisted temperature: a = 10.104 Å (Appl. Phys. A 74, S1016, 2002; COD 1533225). The relaxed volume is 0.7% larger. In the measured cell, the relaxed fractional coordinates put every atom within 0.04 Å of its measured place."], "notes_on_the_results": {"notes": ["Relaxed Bi₁₂SiO₂₀: space group I23, 33 atoms in the primitive cell, 15.73 Å³ per atom, 9.13 g/cm³", "Neighbours: Bi has 5 O (3 at 2.07 to 2.21 and 2 at 2.61 to 2.66 Å) [1 more O at 3.09 Å]. Si has 4 O at 1.65 Å [SiO₄ tetrahedron]. O1 has 3 Bi at 2.21 Å. O2 has 1 Si at 1.65 Å and 3 Bi at 2.66 Å. O3 has 3 Bi (1 at 2.07, 1 at 2.20 and 1 at 2.61 Å, the nearest two 121° apart). The shortest Bi–Bi distance is 3.58 Å and Bi–Si 3.68 Å.", "Formation energy: −1.433 eV per atom, from rhombohedral Bi (space group R-3m), Si (space group Fd-3m) and O₂ molecules.", "Magnetism: no moments.", "r²SCAN had relaxed the crystal to 15.83 Å³ per atom.", "Band gap (r²SCANh): 3.62 eV, indirect, from Γ to H. The least direct gap is 3.94 eV, at a point near k = (0.6, 0, 0). Spin–orbit coupling, which is left out, may narrow this gap. In our tests on 266 insulators with bismuth, pooled over methods from PBE and r²SCAN to hybrids and G₀W₀, it took 0.45 eV off the gap in the median, and up to 1.7. On this structure r²SCAN's gap is 2.96 eV, and its least direct gap is 3.26 eV. Here k is in the reciprocal axes of the conventional cell."]}, "run_times": {"this_calculation": ["The learned potential PET-MAD, first guess at the structure, which DFT may not use (33 atoms): 16 s on 4 vCPUs (AMD EPYC).", "r²SCAN single point, 2 runs (33 atoms, 3×3×3 k-mesh): 15 s and 86 s (spin-polarised) on 4 vCPUs.", "r²SCAN single point (33 atoms, 5×5×5 k-mesh): 9 s on 16 vCPUs (AMD EPYC).", "r²SCAN relaxation, 2 runs (33 atoms): 25 s (5×5×5 k-mesh, 2 steps) and 33 s (3×3×3 k-mesh, 8 steps) on 16 vCPUs (AMD EPYC).", "r²SCANh relaxation (33 atoms, 3×3×3 k-mesh, 7 steps): 10 min on 16 vCPUs (AMD EPYC).", "r²SCAN single point with band energies, 2 runs (33 atoms, 3×3×3 k-mesh): 30 s (bands at 37 k-points) and 38 s (bands at 25 k-points) on 16 vCPUs.", "r²SCAN single point with band energies (33 atoms, 3×3×3 k-mesh, bands at 9 k-points): 63 s on 4 vCPUs (Intel Xeon).", "r²SCANh single point with band energies (33 atoms, 3×3×3 k-mesh, bands at 2 k-points): 90 s on 16 vCPUs (AMD EPYC).", "Together these used 4.0 vCPU-hours."]}}